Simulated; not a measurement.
{"formula": "Pr5Ge3C", "space_group": "P6_3/mcm", "property": "orbital make-up of the electronic states", "method": {"name": "r²SCAN, with Löwdin's projections of the states", "program": "our DFT code", "known_error": "In our tests on 61 crystals, our DFT code and VASP agreed within 0.05 eV on a centre and 1 point on a share nine times in ten, but another choice of orbitals often changes a share by 10 to 60% of itself, and typically moves a centre by 0.1 eV, or by 0.3 for an early metal's d and 0.7 for a metal's p."}, "notes": ["Our DFT code projects the states on free atoms' orbitals, made orthogonal by Löwdin's method, and our own script averages over energy, so counts and shares are approximate.", "A shell's centre is the mean energy of the middle 80% of its filled states, over all its element's atoms, and its marks are the means around their 10% and 90% points. Its count includes its share of the bonds, so a formally empty shell has one too.", "Energies are from the Fermi level, and states are counted down to −17 eV. A shell may have gaps between its marks, so its centre is a mean and needn't be a level. Weight in a distant band can pull a mark far out, and the centre too.", "Densities of states are of both spins, and are converged to about 5%, except beside narrow peaks and in dips. Those at the Fermi level are averaged over about 0.1 eV, so beside a steep edge they take in its tail.", "The rest of the states lies in shells that aren't named, such as most elements' outer s, or in no orbital, as between the atoms. Most metals' empty p shells aren't projected on, so their neighbours' counts and shares take in part of that weight.", "The d shell of Pr is wide enough to take in part of the neighbours' states, so its weight in the filled states and at the Fermi level can be too high.", "The remaining notes are on the crystal's structure and ground state.", "Pr is calculated as trivalent, with its 4f electrons held in the core, so their moment and levels are left out. Its PAW file is pslibrary's, regenerated with an added f projector that was set by agreement with VASP."], "values": {"filled_shells": {"Pr 5d": {"electrons_per_atom": 2.0, "centre_eV": null, "lower_mark_eV": null, "upper_mark_eV": -0.3}, "Ge 4s": {"electrons_per_atom": 1.4, "centre_eV": -7.59, "lower_mark_eV": -8.0, "upper_mark_eV": -6.5}, "Ge 4p": {"electrons_per_atom": 3.1, "centre_eV": -1.34, "lower_mark_eV": -2.6, "upper_mark_eV": -0.3}, "C 2p": {"electrons_per_atom": 3.1, "centre_eV": -1.33, "lower_mark_eV": -2.4, "upper_mark_eV": -0.4}}, "states_at_the_fermi_level_per_eV_per_atom": 0.97, "mean_states_per_eV_per_atom_in_ranges_from_the_fermi_level": {"−1.5 to 0 eV": 0.97, "−0.3 to 0 eV": 0.85, "0 to 0.3 eV": 0.39, "0 to 1.5 eV": 0.51}, "shares_at_the_fermi_level_percent": {"Pr 5d": 49, "Ge 4p": 35, "C 2p": 11, "the rest": 4}, "states_at_the_fermi_level_per_eV_per_atom_of_its_element": {"Pr 5d": 0.86, "Ge 4s": 0.007, "Ge 4p": 1.03, "C 2p": 0.98}}, "structure": {"cell": {"a": 8.89, "c": 6.905}, "sites": [["Pr", "4d", "1/3", "2/3", 0], ["Pr", "6g", 0.222, 0, 0.25], ["Ge", "6g", 0.5874, 0, 0.25], ["C", "2b", 0, 0, 0]], "relaxed_in": "r²SCAN", "starting_structure": "a calculated one from the Materials Project"}, "ground_state": {"method": "r²SCAN", "program": "our DFT code", "energy_above_hull_meV_per_atom": 101, "magnetic_order_without_4f_moments": "none"}, "notes_on_the_results": {"notes": ["Part of Pr 5d lies far down, among the s bands, which pull its lower mark down to −6.5 eV, and can pull its centre too, which comes out at −1.77 eV, so neither is given as a value.", "Within 1.5 eV of the Fermi level the density of states, per eV and atom and averaged over about 0.1 eV, is highest (1.49) at −1.40 eV. It stays above half of that from −1.93 to −1.18 eV, which reaches beyond those 1.5 eV. Within 1.5 eV of the Fermi level it is lowest (0.15) at +0.25 eV."]}, "run_times": {"this_property": ["Our DFT code, r²SCAN single point with density of states (18 atoms, 5×5×5 k-mesh, 810-point k-mesh for the density of states): 47 s on 16 vCPUs (AMD EPYC)."]}}